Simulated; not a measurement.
{"property": "capture of carriers at a defect's level", "host": "orthorhombic Si₂N₂O", "formula": "Si2N2O", "space_group": "Cmc2_1", "defect": "Cu on a site of Si", "symbol": "Cu_Si", "level": "(0/-1)", "series": ["Capture at the levels of Cu_Si in orthorhombic Si₂N₂O", "Capture at the (0/-1) level of Cu_Si in orthorhombic Si₂N₂O, alone and with a neighbouring defect", "Capture at the (0/-1) level of defects on a site of Si in orthorhombic Si₂N₂O", "Capture at the (0/-1) level of Cu on a cation's site, in several hosts"], "method": "Every value is calculated by DFT, and not measured, in our plane-wave PAW DFT code. Each is under its method's name: the screened hybrid HSE06; DD-r²SCAN, which is r²SCAN with a share of 1/ε∞ = 0.311 of unscreened exact exchange; the middle-range hybrid HISS; or plain r²SCAN, whose gap is too narrow. The cell has 160 sites, on r²SCAN's lattice, with one mean-value k-point and smooth cutoffs centred on 510 eV (HSE06 and HISS) and 540 eV (DD-r²SCAN and r²SCAN). Each charge's start came from a search of many sites, shapes and spins in r²SCAN and HSE06. HSE06 relaxed those starts. To find two states that a downhill path joins, one charge's structure is then given the other charge and relaxed. Each method relaxed both states at those spins, and followed each along the line through the minima, with closed shells kept unpolarised. Lower electronic states were searched for at both minima's structures, and not at the other points. The points take a looser SCF tolerance than the default, which moved a test's energy by under 0.2 meV. Where the carrier leaves its orbital on the defect, the difference of the two curves is extended as a straight line. Levels have Kumagai and Oba's correction (Phys. Rev. B 89, 195205), and count from that method's own band edges. The ions beyond the cell are added, as a second vibration that a point charge displaces, to the relaxation energies, Huang–Rhys factors, light, barriers and cross-sections. Cross-sections follow Alkauskas, Yan and Van de Walle (Phys. Rev. B 90, 075202), on each method's anharmonic curves. All take HSE06's electron–phonon coupling with the bands within 26 meV of the edge, uncorrected for the cell's charge, and a point charge's Sommerfeld factor at HSE06's harmonic mean mass. That analysis is by our own code. There is no spin–orbit coupling, dispersion term, vibrational entropy or narrowing of the gap by vibrations.", "lab_check": {"result": "This kind missed most of the marks that were set before it was compared with measurements. Only its levels passed. The figures are HSE06's, mostly for Si, Ge and GaN, and no gate oxide or silicon nitride was checked.", "levels": "Passed in HSE06 and DD-r²SCAN, and missed in the other two. 55 of 57 were found, and missed by 0.13 eV on average (10% of the gap), and by up to 0.67. DD-r²SCAN's missed by 0.13, HISS's by 0.18 and r²SCAN's by 0.28. Differences within a host missed by 0.14 eV, which is 90% of their mean size, though those over 0.2 eV had the right sign in 93% of pairs. The only three in oxides (Ga₂O₃ and ZnO) were all about 0.4 eV too shallow (34 to 71% of their depth). HSE06's gaps of GaN and AlN are 8% too narrow, and the other hybrids' 5 to 16% too wide. Oxides' gaps may be further off.", "relaxation_energies": "Missed. 20 were too large by 0.17 eV on average (53% of the measured mean), as an offset and not a factor, and the other hybrids' were larger still. In GaN about 0.07 eV of that comes from how the measured ones are defined. Changes within a host were good to 28%, and those over 0.1 eV had the right sign in 96% of pairs. Ten phonon energies were 37% too low, largely as they leave out the ions beyond the cell.", "light": "Missed. All 16 energies were too low, by 0.45 eV on average (17%; DD-r²SCAN's missed by 12% and HISS's by 11%) and by up to 1.3 in ZnO, though changes over 0.2 eV within a host all had the right sign. Ten widths in GaN were within 11% on average, but their order was unreliable.", "cross_sections": "Missed badly. 30 of 44 got a value. The 16 that release under three times their relaxation energy were off by a median factor of 10, and by up to 10⁵. The other 14 were off by a median factor of about 6,000, and by up to 10¹⁰ or more, nearly all too low, as were all 7 at attractive centres.", "barriers": "Missed. The cross-sections' own had a value for only 11, which missed by 0.02 eV on average, or as much as their size. Of the 16 classical barriers on the curves, 8 were under 0.1 eV, and the rest were 0.12 to 2.3 eV. So a high barrier or a small cross-section here doesn't show that the real capture is slow."}, "known_error": "A random sample, of 69 levels of 25 defects, was repeated in HSE06 in a cell about twice as large, at one k-point. In gaps over 2 eV the levels moved by 0.3% of the gap on average, the relaxation energies by 1.5% of their mean and the barriers by 5% of theirs. In narrower gaps those were 1.3%, 7% and 27%, the last mostly in a few cases. Cross-sections typically moved under twofold, but at worst by over 10⁵ (in Ge). By the later, fuller set of those repeats, about one in nine distances between the minima, and one in seven Huang–Rhys factors, moved by 10% or more. Searching 26 crossings in all coordinates changed their barriers by about 20% of their mean, and lowered 5 by over 0.1 eV. In a small cell, VASP's HSE06 repeated 172 sums of the two relaxation energies to 0.3% of their mean in the wider gaps, and to 0.5% in the narrower. In one more it ended in another electronic state, and was 55% higher. A barrier that rests on an extended curve is rough. Searching 47 defects again, with three times the random moves, found a state that was over 0.1 eV lower at 5 of their 154 stable charges (3%), all in oxides.", "definitions": "Q is the mass-weighted distance along the straight line from the higher charge's minimum (x = 0) to the lower's (x = 1). A charge's relaxation energy is its energy at the other's structure above its own minimum. Its phonon energy is from the cell's curvature along Q about that minimum, and its Huang–Rhys factor counts the phonons in its relaxation. A barrier on the curves is the least classical energy at which the two states meet, with the carrier at its band's edge. Tunnelling or a crossing off the line can make a real activation energy far lower, and a repulsive centre's field adds to it. Marcus's is (released − λ)²/4λ, for the mean relaxation energy λ, where the two are within twofold. A capture is inverted if it releases more than the final charge's relaxation energy. Light's energies are vertical ones, between the level and that band's edge. They're given where they lie in the gap and both charges keep the carrier on the defect, and don't show that it glows. A width is at half height, for a Gaussian. It takes one vibration along the line for all those in the cell, and so is narrower than they would give wherever soft and stiff ones both take part. A cross-section is for direct capture by many phonons alone, into one final structure, and is the coefficient over √(3kT/m), with the density-of-states mass. It leaves out capture through excited or hydrogen-like states, other vibrations, Auger capture and light, so a real one can be far larger. The carrier is taken to be in its band, though many oxides trap holes by themselves. A host's atom between the sites, with an empty site beside it, has sometimes just swung aside by about 1 Å, with its bonds whole. A small v is a vacancy.", "notes_with_values_in_HSE06_unless_they_name_another_method": ["Some of these results are doubtful; see the notes after them."], "band_gap_eV": {"HSE06": 6.6, "DD-r²SCAN": 8.05, "HISS": 7.43, "r²SCAN": 5.63}, "level_above_valence_band_eV": {"HSE06": 1.14, "DD-r²SCAN": 2.06, "HISS": 1.7, "r²SCAN": 0.95}, "distance_between_the_minima_u½Å": {"HSE06": 1.27, "DD-r²SCAN": 1.74, "HISS": 1.66, "r²SCAN": 1.49}, "longest_move_of_an_atom_Å": {"HSE06": 0.13, "DD-r²SCAN": 0.14, "HISS": 0.13, "r²SCAN": 0.22}, "part_of_each_relaxation_energy_from_ions_beyond_the_cell_eV": 0.24, "states": [{"charge": 0, "net_spin_μB": 3, "structure_in_HSE06": "One Cu lies on a 4-fold site of Si, with 1 O at 1.81 Å and 3 N at 1.87 to 1.89 Å.", "relaxation_energy_eV": {"HSE06": 0.63, "DD-r²SCAN": 0.98, "HISS": 0.95, "r²SCAN": 0.56}, "phonon_energy_meV": {"HSE06": 49, "DD-r²SCAN": 46, "HISS": 48, "r²SCAN": 35}, "Huang_Rhys_factor": {"HSE06": 9.8, "DD-r²SCAN": 18.0, "HISS": 17.0, "r²SCAN": 11.0}}, {"charge": -1, "net_spin_μB": 2, "structure_in_HSE06": "One Cu lies on a 4-fold site of Si, with 1 O at 1.82 Å and 3 N at 1.87 to 1.91 Å.", "relaxation_energy_eV": {"HSE06": 0.79, "DD-r²SCAN": 1.08, "HISS": 1.05, "r²SCAN": 0.59}, "phonon_energy_meV": {"HSE06": 55, "DD-r²SCAN": 51, "HISS": 52, "r²SCAN": 37}, "Huang_Rhys_factor": {"HSE06": 12.0, "DD-r²SCAN": 18.0, "HISS": 17.0, "r²SCAN": 11.0}}], "electron_capture": {"reaction": "Cu_Si(0) + e⁻ → Cu_Si(-1)", "centre": "neutral", "energy_released_eV": {"HSE06": 5.46, "DD-r²SCAN": 5.98, "HISS": 5.73, "r²SCAN": 4.68}, "barrier_rests_on_an_extended_curve_in": "HSE06, DD-r²SCAN, HISS and r²SCAN", "barrier_on_the_curves_eV": {"HSE06": "over 2.5", "DD-r²SCAN": "over 2.5", "HISS": "over 2.5", "r²SCAN": "over 2.5"}, "Marcus's_barrier_eV": {"HSE06": "over 2.5", "DD-r²SCAN": "over 2.5", "HISS": "over 2.5", "r²SCAN": "over 2.5"}, "emitted_light_eV": {"HSE06": 4.67, "DD-r²SCAN": 4.9, "HISS": 4.68, "r²SCAN": 4.09}, "its_width_at_0_K_eV": {"HSE06": 0.58, "DD-r²SCAN": 0.62, "HISS": 0.62, "r²SCAN": 0.49}, "absorbed_light_that_frees_the_carrier_eV": {"HSE06": 6.08, "DD-r²SCAN": 6.97, "HISS": 6.68, "r²SCAN": 5.24}, "doubts_on_the_cross_section": "In HSE06 the capture releases over three times its relaxation energy, where one vibration gives far too little, and other routes usually take over.", "direct_multiphonon_cross_section_at_300_K_cm²": {"HSE06": "under 1e-24", "DD-r²SCAN": "under 1e-24", "HISS": "under 1e-24", "r²SCAN": "under 1e-24"}, "in_HSE06": {"coupling_eV_per_u½Å": 0.028, "coupling_taken_at": "Cu_Si(-1)", "Sommerfeld_factor_at_300_K": 1.0}}, "hole_capture": {"reaction": "Cu_Si(-1) + h⁺ → Cu_Si(0)", "centre": "attractive", "energy_released_eV": {"HSE06": 1.14, "DD-r²SCAN": 2.06, "HISS": 1.7, "r²SCAN": 0.95}, "barrier_rests_on_an_extended_curve_in": "DD-r²SCAN, HISS and r²SCAN", "barrier_on_the_curves_eV": {"r²SCAN": 0.08}, "Marcus's_barrier_eV": {"HSE06": 0.07, "DD-r²SCAN": 0.25, "HISS": 0.12, "r²SCAN": 0.06}, "emitted_light_eV": {"HSE06": 0.51, "DD-r²SCAN": 1.08, "HISS": 0.75, "r²SCAN": 0.39}, "its_width_at_0_K_eV": {"DD-r²SCAN": 0.55, "HISS": 0.56}, "absorbed_light_that_frees_the_carrier_eV": {"HSE06": 1.93, "DD-r²SCAN": 3.15, "HISS": 2.75, "r²SCAN": 1.53}, "doubts_on_the_cross_section": "With the coupling at Cu_Si(-1) instead, HSE06 gives 1.5e-14 cm². A value over 1.8e-14 cm² passes what s-wave scattering allows at 300 K, so it only shows that the capture is very fast.", "direct_multiphonon_cross_section_at_300_K_cm²": {"HSE06": 2.6e-13, "DD-r²SCAN": 7.5e-15, "HISS": 1.4e-13, "r²SCAN": 1e-12}, "its_range_among_the_hybrids_in_decades": 1.5, "in_HSE06": {"coupling_eV_per_u½Å": 0.094, "coupling_taken_at": "Cu_Si(0)", "Sommerfeld_factor_at_300_K": 41.0, "coefficient_at_300_K_cm³_per_s": 2e-06, "cross_section_cm²": {"150 K": 4.7e-13, "450 K": 2e-13}, "its_activation_energy_near_300_K_eV": -0.02}}, "agreement_between_methods": {"the_level_lies": {"in the gap's lower half": "HSE06, DD-r²SCAN, HISS and r²SCAN"}, "the_lower_barrier_on_the_curves_is": {"the hole's": "HSE06, DD-r²SCAN, HISS and r²SCAN"}, "the_electron's_capture_is": {"inverted": "HSE06, DD-r²SCAN, HISS and r²SCAN"}, "the_hole's_capture_is": {"inverted": "HSE06, DD-r²SCAN, HISS and r²SCAN"}, "range_of_λ_among_the_hybrids_as_percent_of_its_mean": 36}, "atoms_in_HSE06": {"orbital_that_takes_the_carrier": "By Löwdin's projections at x = 0.5 and one k-point, which can make like atoms differ, it has 55% on N3 (mostly p), 12% on Cu1 (mostly d), 7% on O1 (mostly p) and 6% on N1 (mostly p), and 1% on the half of the atoms that is furthest from the defect.", "bonds_and_near_distances_that_change_most_Å_from_0_to_-1": ["O1–N3 2.83 → 2.94", "Si2–N3 1.766 → 1.686", "Si1–N3 1.750 → 1.676", "Si1–N5 1.713 → 1.741", "N4–Si2 1.709 → 1.737", "O3–Si2 1.607 → 1.634", "Si1–O2 1.607 → 1.633"], "columns": "atom | place at x = 0, in Å from the defect's middle | move to x = 1, in Å | moments at x = 0 and 1, in μB | Bader charges likewise", "nearest_atoms": ["Cu1 | 0.00 0.00 0.00 | -0.01 0.01 -0.01 | 0.98 1.01 | 1.25 1.29", "O1 | 1.63 0.56 0.54 | 0.00 -0.06 0.07 | 0.16 0.12 | -1.44 -1.49", "N1 | -0.56 -0.20 -1.77 | -0.01 0.00 -0.01 | 0.24 0.16 | -2.04 -2.12", "N2 | -0.51 -1.62 0.79 | 0.03 -0.01 0.00 | 0.38 0.27 | -1.92 -2.02", "N3 | -1.09 1.30 0.84 | -0.12 -0.05 -0.03 | 0.76 0.20 | -1.58 -2.08", "Si1 | -1.46 1.07 2.54 | 0.00 0.00 -0.08 | 0.05 0.02 | 3.24 3.23", "Si2 | -1.48 2.79 -0.01 | 0.01 -0.08 0.04 | 0.05 0.02 | 3.23 3.23", "N4 | -0.53 3.97 0.79 | 0.00 0.00 -0.01 | 0.04 0.00 | -2.37 -2.39", "O2 | -3.02 0.74 2.68 | 0.00 0.02 0.12 | 0.02 0.00 | -1.68 -1.69", "N5 | -1.07 2.58 3.24 | 0.00 -0.01 -0.01 | 0.02 0.01 | -2.38 -2.39", "O3 | -3.05 3.06 0.24 | 0.01 0.09 -0.03 | 0.02 0.01 | -1.68 -1.69"]}, "curves_in_HSE06": {"columns": "x | Q in u½Å | the cell's energy in eV above its own minimum, of Cu_Si(0) | of Cu_Si(-1). Brackets mark a point that the curve leaves out, as one charge's electrons are changing their state there or before it, and a dash one that wasn't obtained.", "points": ["-2.38 | -3.01 | 2.596 | –", "-1.74 | -2.20 | 1.397 | –", "-1.14 | -1.44 | 0.600 | (2.233)", "-0.56 | -0.71 | 0.145 | 1.281", "0.00 | 0.00 | 0.000 | 0.545", "0.25 | 0.32 | 0.028 | 0.311", "0.50 | 0.63 | 0.110 | 0.140", "0.75 | 0.95 | 0.235 | 0.036", "1.00 | 1.27 | 0.387 | 0.000", "1.50 | 1.90 | 0.800 | 0.146", "2.01 | 2.54 | (1.431) | 0.607", "2.52 | 3.19 | – | 1.403", "3.06 | 3.87 | – | 2.598"]}, "host_crystal": {"primitive_cell_Å": ["0.0000 0.0000 4.8559", "4.4423 2.7505 0.0000", "-4.4423 2.7505 0.0000"], "supercell_matrix": [[-2, 2, 1], [-2, -2, -1], [0, -2, 1]], "nearest_image_Å": 13.5, "means_over_directions_in_r²SCAN": {"optical_permittivity": 3.21, "static_permittivity": 5.98, "mean_longitudinal_optical_phonon_meV": 130}, "masses_of_one_band_and_valley_in_HSE06": {"electron": {"density_of_states": 0.46, "harmonic_mean": 0.46}, "hole": {"density_of_states": 2.3, "harmonic_mean": 2.3}}}, "notes_on_the_results": {"notes_with_values_in_HSE06_unless_they_name_another_method": ["In HSE06 the carrier moves to other atoms on the way to the valence band, and the curves follow it. Its first orbital might give a lower barrier.", "In DD-r²SCAN and HISS a second electron changes its orbital between the two states, so a real capture probably passes through an excited state."]}, "run_times": ["HSE06 relaxation and search for lower electronic states in our DFT code, 3 runs (160 atoms): 35 to 41 s each on one H100.", "HSE06 in our DFT code: both charges' relaxations, the points of both curves, and the searches for lower electronic states (160 atoms): 238 s on one H100.", "HSE06 relaxation of the perfect supercell, and band edges in the primitive cell, in our DFT code (160 atoms): 15 s on one H200.", "HSE06 electron–phonon couplings with the band edges in our DFT code (160 atoms): 166 s on one H100.", "DD-r²SCAN in our DFT code: both charges' relaxations, the points of both curves, and the searches for lower electronic states (160 atoms): 421 s on one H100.", "DD-r²SCAN relaxation of the perfect supercell, and band edges in the primitive cell, in our DFT code (160 atoms): 26 s on one H200.", "HISS in our DFT code: both charges' relaxations, the points of both curves, and the searches for lower electronic states (160 atoms): 307 s on one H100.", "HISS relaxation of the perfect supercell, and band edges in the primitive cell, in our DFT code (160 atoms): 36 s on one H200.", "r²SCAN in our DFT code: both charges' relaxations, the points of both curves, and the searches for lower electronic states (160 atoms): 799 s on 32 vCPUs (AMD EPYC 9755).", "r²SCAN relaxation of the perfect supercell, and band edges in the primitive cell, in our DFT code (160 atoms): 18 s on 32 vCPUs (AMD EPYC)."]}